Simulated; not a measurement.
{"material": "amorphous Zr₅₂Ta₃₈Al₁₀ oxide", "family": "amorphous high-κ oxides", "design": {"base": "Zr", "second": "Ta", "second_percent": 38, "third": "Al", "third_percent": 10, "fourth": null, "fourth_percent": 0, "nitrogen": 0}, "nominal_atomic_percent": {"Al": 3.18, "O": 68.15, "Ta": 12.1, "Zr": 16.56}, "method": "One cell of this glass, which learned potentials quenched from the melt and DFT then relaxed. One cell's values scatter about the glass's. Springs kept the hot anions from pairing. So fast a quench leaves more disorder than a real glass has, and the composition may really crystallise or unmix. VASP then calculated the cells in r²SCAN+rVV10 at one k-point, without spin. A cell counts as relaxed if no force is over 0.15 eV/Å. A learned potential proposes how the ions follow a strain or a field, and directions in which it slides are pinned. That can leave one cell's modulus a fifth too high. The moduli are Voigt's averages, an upper bound. Neighbours are counted within 1.32 times the cation's usual distance to its three nearest anions, and their means are over the cations. The mean bond length averages each kind of bond's median. The formation energy is from the elements' crystals and molecules, whose runs had their own cutoff and k-meshes, with no correction. The electrons' responses are plain r²SCAN's. The spectrum is of independent electrons on a finer mesh, with the empty bands raised by HSE06's shift. Tauc's line is fitted where α is 30,000 to 200,000 per cm, and no gap is given where it ends well below the cells' lowest transitions. The index is at 633 nm, from ε∞ in a finite field, with that spectrum's dispersion.", "check_against_measurements": {"summary": "Against measurements on dense films and bulk glasses of oxides and oxynitrides, this method's mean error, and its root-mean-square error in a change, were: density 1% low and 5% (45 cases); Young's modulus 18% low and 21% (29 cases); index 1% high and 3% (34 cases); dielectric constant κ 3% low and 37% (76 cases); Tauc gap 13% low and 23% (31 cases, and 1 with no value). Over amorphous materials of all sorts, they were 1% high and 2% for 50 bond lengths, and 1% high and 13% for 53 coordination numbers. No formation energy or thermal conductivity was compared.", "properties": {"density": {"bar": "met", "least_change_taken_as_resolved": "12%"}, "Young's modulus": {"bar": "missed, with an error in a change of 21% (23% among films), against a bar of 11% and 64% for predicting no change", "least_change_taken_as_resolved": "26%"}, "refractive index": {"bar": "missed, with an error in a change of 4.1% among films, against a bar of 3.5% and 19% for predicting no change", "least_change_taken_as_resolved": "7%"}, "dielectric constant κ": {"bar": "missed, with an error in a change of 37% (45% among films), against a bar of 15% and 90% for predicting no change", "least_change_taken_as_resolved": "57%"}, "Tauc gap": {"bar": "missed, with an error in a change of 23%, against a bar of 9% and 39% for predicting no change", "least_change_taken_as_resolved": "26%"}, "mean bond length": {"bar": "missed, with an error in a change of 2.7% among films, against a bar of 2% and 22% for predicting no change", "least_change_taken_as_resolved": "4%"}, "mean coordination number": {"bar": "missed, with an error in a change of 13% (15% among films), against a bar of 10% and 69% for predicting no change", "least_change_taken_as_resolved": "17%"}}}, "known_limit": "In the comparison with measurements, five of nine films with much La or Zr had a calculated κ of 1.6 to 1.8 times the measured one, though two of LaLuO₃ had a third too little. So a rise in κ that comes from adding either may not be real.", "atoms_in_the_cell": {"Al": 4, "O": 70, "Ta": 12, "Zr": 17}, "density_g_per_cm3": 6.485, "youngs_modulus_gpa": 129.211, "mean_coordination": 5.97, "mean_bond_length_angstrom": 2.047, "formation_energy_ev_per_atom": -3.356, "static_dielectric_constant": 20.812, "refractive_index": 2.141, "tauc_gap_ev": 4.915, "bulk_modulus_gpa": 128.276, "shear_modulus_gpa": 48.498, "electronic_dielectric_constant": 4.417, "hse06_gap_between_levels_at_gamma_ev": 4.624, "failures": [], "structure_from_the_learned_potential": {"cubic_cell_side_angstrom": 10.847, "positions_angstrom": {"Al": [[8.491, 9.376, 9.213], [7.168, 9.278, 1.711], [0.21, 9.538, 7.636], [8.699, 4.508, 8.735]], "O": [[10.109, 0.276, 4.22], [6.849, 3.952, 5.947], [3.325, 9.245, 6.382], [4.297, 1.517, 6.178], [6.834, 1.475, 6.985], [7.349, 4.027, 2.981], [7.27, 1.543, 4.426], [0.77, 10.448, 0.153], [7.647, 7.827, 9.113], [0.799, 9.468, 5.912], [5.488, 7.14, 6.295], [0.499, 7.128, 4.755], [8.433, 7.993, 2.011], [4.379, 3.621, 4.323], [9.779, 0.35, 1.676], [2.484, 6.784, 9.819], [8.214, 9.806, 0.184], [8.9, 8.384, 4.821], [1.818, 6.164, 2.656], [1.79, 0.917, 3.203], [4.177, 0.437, 0.788], [0.939, 0.459, 8.249], [4.619, 4.602, 7.254], [10.799, 3.053, 9.385], [5.934, 3.615, 10.093], [9.357, 10.143, 7.647], [6.387, 1.208, 10.626], [10.032, 8.679, 9.734], [9.885, 5.115, 1.896], [4.696, 1.933, 8.724], [4.973, 6.137, 9.325], [1.237, 4.924, 0.435], [6.556, 6.317, 3.99], [2.442, 1.742, 9.93], [3.21, 8.837, 3.724], [4.561, 3.665, 1.448], [9.71, 2.014, 6.791], [5.182, 8.472, 8.666], [1.509, 8.763, 8.616], [9.176, 5.414, 4.327], [9.649, 5.376, 9.944], [9.36, 0.856, 9.757], [7.255, 0.23, 2.084], [3.497, 4.244, 10.043], [2.453, 3.372, 7.823], [0.287, 9.011, 2.746], [7.846, 7.005, 6.606], [9.566, 4.737, 7.247], [10.488, 7.651, 7.485], [7.108, 5.178, 8.414], [7.148, 10.478, 8.735], [3.009, 6.817, 7.209], [6.826, 5.829, 0.847], [8.778, 2.821, 0.786], [2.963, 8.684, 1.138], [0.501, 2.299, 1.016], [0.6, 4.679, 5.587], [3.675, 6.099, 4.468], [1.718, 1.919, 6.009], [10.161, 2.957, 3.641], [1.915, 3.6, 3.366], [4.008, 6.127, 1.299], [1.101, 5.309, 8.25], [6.27, 9.877, 5.794], [3.665, 10.416, 8.81], [5.667, 9.148, 0.7], [0.426, 7.427, 0.549], [8.044, 2.862, 8.711], [6.079, 8.979, 3.192], [4.528, 0.583, 3.824]], "Ta": [[3.324, 8.563, 8.057], [5.271, 5.162, 0.091], [6.449, 6.956, 8.083], [3.04, 5.141, 8.468], [0.644, 1.16, 10.057], [10.514, 4.032, 0.305], [8.089, 1.079, 0.636], [10.493, 9.309, 4.436], [8.524, 1.098, 7.905], [2.265, 7.027, 0.922], [5.849, 0.725, 5.273], [0.045, 1.413, 2.807]], "Zr": [[3.462, 4.769, 2.854], [5.458, 10.282, 9.886], [4.321, 9.814, 2.298], [2.985, 2.007, 4.493], [8.194, 3.329, 4.491], [0.329, 5.044, 3.622], [6.101, 3.23, 7.966], [5.34, 5.209, 5.37], [6.835, 8.104, 4.949], [0.461, 3.444, 7.144], [2.923, 1.309, 7.803], [8.026, 5.918, 2.462], [9.755, 6.425, 6.104], [10.148, 9.163, 0.912], [2.536, 7.719, 5.1], [4.344, 2.254, 10.776], [0.339, 6.966, 9.31]]}}, "structure_relaxed_by_dft": {"cubic_cell_side_angstrom": 10.822, "positions_angstrom": {"Al": [[8.482, 9.391, 9.182], [7.134, 9.242, 1.712], [0.217, 9.533, 7.616], [8.675, 4.494, 8.731]], "O": [[10.114, 0.248, 4.214], [6.83, 3.928, 5.96], [3.352, 9.226, 6.374], [4.285, 1.504, 6.159], [6.804, 1.478, 6.965], [7.353, 3.992, 3.02], [7.308, 1.512, 4.427], [0.79, 10.418, 0.181], [7.674, 7.826, 9.062], [0.832, 9.437, 5.901], [5.46, 7.14, 6.287], [0.486, 7.134, 4.742], [8.408, 7.979, 2.025], [4.386, 3.613, 4.306], [9.736, 0.339, 1.671], [2.464, 6.757, 9.791], [8.171, 9.779, 0.181], [8.865, 8.377, 4.835], [1.819, 6.179, 2.672], [1.811, 0.896, 3.177], [4.162, 0.438, 0.775], [0.918, 0.452, 8.222], [4.598, 4.586, 7.234], [10.766, 3.042, 9.346], [5.92, 3.607, 10.068], [9.339, 10.139, 7.6], [6.357, 1.226, 10.612], [10.037, 8.726, 9.693], [9.86, 5.106, 1.892], [4.685, 1.915, 8.702], [4.94, 6.14, 9.281], [1.255, 4.895, 0.491], [6.527, 6.301, 3.978], [2.434, 1.735, 9.896], [3.19, 8.828, 3.72], [4.568, 3.67, 1.448], [9.641, 2.041, 6.7], [5.203, 8.473, 8.655], [1.516, 8.733, 8.58], [9.159, 5.403, 4.32], [9.637, 5.368, 9.923], [9.345, 0.827, 9.734], [7.215, 0.215, 2.082], [3.482, 4.243, 10.03], [2.437, 3.358, 7.805], [0.291, 8.973, 2.721], [7.813, 6.949, 6.575], [9.517, 4.707, 7.229], [10.436, 7.652, 7.459], [7.087, 5.167, 8.433], [7.137, 10.493, 8.712], [2.99, 6.796, 7.182], [6.823, 5.826, 0.829], [8.773, 2.819, 0.782], [2.942, 8.672, 1.129], [0.493, 2.281, 1.002], [0.584, 4.678, 5.57], [3.665, 6.077, 4.471], [1.713, 1.911, 5.992], [10.156, 2.94, 3.627], [1.925, 3.587, 3.353], [3.992, 6.121, 1.282], [1.076, 5.303, 8.221], [6.272, 9.857, 5.816], [3.647, 10.382, 8.789], [5.637, 9.122, 0.692], [0.405, 7.404, 0.527], [8.026, 2.846, 8.704], [6.045, 8.956, 3.189], [4.539, 0.595, 3.805]], "Ta": [[3.34, 8.536, 8.053], [5.259, 5.162, 0.077], [6.449, 6.95, 8.062], [3.018, 5.132, 8.444], [0.637, 1.146, 10.048], [10.49, 4.021, 0.309], [8.057, 1.075, 0.637], [10.486, 9.235, 4.429], [8.499, 1.105, 7.872], [2.243, 7.012, 0.93], [5.857, 0.723, 5.26], [0.052, 1.383, 2.807]], "Zr": [[3.461, 4.771, 2.843], [5.438, 10.274, 9.868], [4.296, 9.81, 2.289], [2.99, 1.995, 4.475], [8.218, 3.301, 4.542], [0.334, 5.024, 3.603], [6.08, 3.228, 7.946], [5.332, 5.192, 5.36], [6.807, 8.094, 4.937], [0.445, 3.429, 7.126], [2.909, 1.3, 7.778], [7.997, 5.877, 2.465], [9.739, 6.39, 6.091], [10.107, 9.138, 0.915], [2.54, 7.709, 5.107], [4.327, 2.268, 10.753], [0.335, 6.978, 9.27]]}}, "run_times": ["melt and quench on the learned potential PET-MAD-S 1.6 (with VASP's single points, to correct its pressure), 6 runs (97 to 104 atoms): 5,026 to 9,504 s each on 4 vCPUs (AMD EPYC).", "r²SCAN+rVV10 relaxation in VASP, 6 runs (97 to 104 atoms): 320 to 1,723 s each on 16 vCPUs (AMD EPYC, Intel Xeon).", "r²SCAN response to a field in VASP, 4 runs (97 to 104 atoms): 1,457 to 2,438 s each on 16 vCPUs (AMD EPYC).", "r²SCAN+rVV10 force constants in VASP, 4 runs (97 to 104 atoms): 453 to 1,020 s each on 16 vCPUs (AMD EPYC, Intel Xeon).", "r²SCAN+rVV10 elastic constants in VASP, 6 runs (97 to 104 atoms): 924 to 1,767 s each on 16 vCPUs (AMD EPYC, Intel Xeon).", "HSE06 levels in VASP, 4 runs (97 to 104 atoms): 206 to 435 s each on 16 vCPUs (AMD EPYC).", "r²SCAN optical spectrum in VASP, 4 runs (97 to 104 atoms): 909 to 1,387 s each on 16 vCPUs (AMD EPYC, Intel Xeon)."]}